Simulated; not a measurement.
{"formula": "Cs3Y2I9", "space_group": "P6_3/mmc", "property": "lattice thermal conductivity", "of": {"temperature_K": 600}, "method": {"name": "the phonons' Boltzmann equation by relaxation times, with three-phonon and isotope scattering, and wave-like tunnelling between branches, on forces from r²SCAN+rVV10", "program": "The DFT code and phono3py 4.13, with our own scripts for the force constants", "known_error": "In our tests near 300 K, some in PBEsol, crystals that were too anharmonic for this method or had imaginary modes came out at 0.3 to 4 times the measured value."}, "notes": ["An element's sites are numbered in the order in which the structure lists them.", "The values leave out spin–orbit coupling.", "The remaining notes are on the crystal's structure and ground state.", "The gap of a halide in r²SCAN+rVV10 is typically 25 to 35% too narrow, by our tests.", "With spin–orbit coupling a gap in r²SCAN+rVV10 is usually too narrow, so it needn't be nearer the real one than the gap without."], "caution": "Some of these results are doubtful; see the notes after them.", "structure": {"cell": {"a": 8.358, "c": 21.084}, "sites": [["Cs", "2b", 0, 0, 0.25], ["Cs", "4f", "1/3", "2/3", 0.0711], ["Y", "4f", "1/3", "2/3", 0.6549], ["I", "6h", 0.5006, 0.0012, 0.25], ["I", "12k", 0.1614, 0.3228, 0.5831]], "relaxed_in": "r²SCAN+rVV10", "starting_structure": "a measured one from the Crystallography Open Database"}, "values": {"conductivity_W_per_m_K": null}, "ground_state": {"method": "r²SCAN+rVV10", "program": "dft", "energy_above_hull_meV_per_atom": 1, "magnetic_order": "none"}, "notes_on_the_results": {"notes": ["The conductivity isn't settled, since the fitted force constants give imaginary phonons, among them one of 8i cm⁻¹ at Γ, moving the atoms mostly perpendicular to c, with 100% of its kinetic energy on I (80% on I2 and 20% on I1), which may be the fit's error or a real instability.", "With the imaginary modes simply left out, phono3py gives 0.14 W/(m K) at 600 K, as a mean over directions, with principal values from 0.13 to 0.16. That is by relaxation times and tunnelling, and without four-phonon scattering. It may be far off, and counts as no value. In our test in DFT, five real crystals with modes of up to 110i cm⁻¹ came out at 0.3 to 1.9 times their measured conductivities.", "Its harmonic spectrum, by frozen waves, leaves it unsettled whether any mode is imaginary. The lowest came out at 4i cm⁻¹ at Γ.", "The remaining notes are on the crystal's structure and ground state.", "The ground state's band edges weren't searched for again with spin–orbit coupling, so its gap with that may be too wide."]}, "run_times": {"this_property": ["Drawing of randomly displaced supercells: 2 s on 4 vCPUs (AMD EPYC).", "r²SCAN+rVV10 single point, 50 runs: from 10 s (84 atoms, 1 k-point) to 78 s (140 atoms, 2 k-points) on 16 vCPUs, summing to 33 min.", "r²SCAN DFPT permittivity and Born charges with their ground state (28 atoms, 32 k-points, further k-points of its own for the field's response): 87 s on 16 vCPUs (AMD EPYC).", "phono3py, harmonic phonons, after a fit of force constants to given forces (28 atoms, 243 q-points): 58 s on 16 vCPUs (AMD EPYC).", "phono3py, phonon Boltzmann transport by relaxation times with three-phonon scattering, after a fit of force constants to given forces (28 atoms, 243 q-points): 2.4 min on 16 vCPUs (AMD EPYC).", "Together these used 10 vCPU-hours."]}}